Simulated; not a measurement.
{"material": "amorphous B₀.₅Si₀.₅O₀.₃₉N₀.₉₁ on InGaAs₂", "family": "amorphous insulators on silicon, germanium and other cubic channels", "design": {"channel": "InGaAs2", "host": "Si", "guest": "B", "share": 0.5, "nitrogen": 0.7}, "what": "one periodic stack of amorphous B₀.₅Si₀.₅O₀.₃₉N₀.₉₁ and InGaAs₂(001), with two interfaces", "formula": "Ga24In24As40B42N82O36Si42", "method": "A stack is periodic, with two abrupt interfaces on InGaAs₂(001), and has no native oxide, interlayer, hydrogen or fixed charge. Both of the channel's faces end in Ga and In. The insulator has just enough extra anions to take the electrons of the faces' cut bonds. The channel is an unstrained, ordered cell of eight atoms, and not a random alloy. The insulator was melted and quenched between the faces by the learned potential PET-MAD, with every mass set to 25 u, under restraints that keep the channel whole, its back bonds free of anions, the anions apart and the film unpolarised. Then r²SCAN relaxed it for up to about eight steps at one k-point, with the channel's inner planes held, and lined up the two sides by the potentials at their atoms. The insulator's edges are medians over 4 cells of the glass alone, which PET-MAD quenched and r²SCAN relaxed. They are from PBE0 with 1/ε∞ of exact exchange, in one snapshot of PET-MAD's zero-point and 300 K vibrations. The channel's edges are HSE06's at r²SCAN's lattice, with the valence edge raised as spin–orbit coupling raises r²SCAN's. The code is our DFT code, but for the channel's lattice and spin–orbit shift and the glass's ε∞, which are VASP's.", "check_against_measurements": {"summary": "This method failed its check, against internal photoemission from one group on 12 channels and photoemission from seven groups on silicon. Between channels, a change in the insulator's conduction edge over the channel's valence edge was 0.68 eV off (root mean square), where 0.5 was allowed and predicting no change gives 0.70. A change of insulator was 0.69 eV off for electrons, against 0.64, and 0.87 for holes, against 0.92. Without silica, both were about twice as far off as predicting no change. Against internal photoemission, the conduction edges of insulators other than silica lay 0.5 eV too low on silicon, on average, and 0.5 eV too high on germanium. Barriers for holes were 0.7 eV too high on average, and Al₂O₃'s and HfO₂'s on silicon 0.9 to 2.3 eV too high. Nine of the alloy channels weren't compared, SiGe among them. The channel's gap, which the barrier for electrons subtracts, is unchecked, as are the density, the permittivity and the bonds.", "properties": {}}, "caveats": ["The potential feels no long-range field, and it sets where the ions near the interface end up, and so the interface's dipole. Melting eight pairs again in r²SCAN moved their mean barriers by up to 0.7 eV, and the standard errors leave that out.", "A stack has a gap if r²SCAN gives it over 0.3 eV at its one k-point. The others are averaged in, and the mean is unsound if they are the majority.", "By our own rule, a cell is partly crystallised if its cations' strongest Bragg peak is over half a perfect crystal's. Glassy ones have 0.15 to 0.4 of it, and some lie between.", "The hybrid's gaps of these glasses can miss those of real films by about 2 eV either way. Silica's is 9.9 eV against a measured 8.9 (Afanas'ev and Stesmans, 2000)."], "this_stack": {"electron_barrier_ev": null, "hole_barrier_ev": null, "r2scan_gap_at_one_k_point_ev": 0.014}, "mean_of_all_stacks": {"electron_barrier_ev": null, "hole_barrier_ev": null, "percent_with_a_gap": 20.0}, "partly_crystallised": false, "strongest_bragg_peak_of_the_cations": 0.18, "mean_atom_of_the_channel_faces": {"bonds_to_insulator_anions": 1.625, "bonds_to_insulator_cations": 0.125, "bonds_along_the_face": 0.125, "share_with_under_four_bonds": 0.375}, "largest_force_left_ev_angstrom": 0.304, "quench_ps": 13.8, "structure_from_learned_potential": {"lattice_angstrom": [[11.782, 0.0, 0.0], [0.0, 11.782, 0.0], [0.0, 0.0, 34.577]], "sites_fractional": [["Ga", 0.0454, 0.1359, 0.4369], ["In", 0.2518, 0.2317, 0.4265], ["Ga", 0.0257, 0.5147, 0.4138], ["In", 0.2402, 0.7337, 0.4315], ["Ga", 0.4956, 0.0167, 0.4168], ["In", 0.6988, 0.2129, 0.4352], ["Ga", 0.4822, 0.4904, 0.4113], ["In", 0.7329, 0.7462, 0.4251], ["As", 0.1283, 0.3685, 0.38], ["As", 0.3746, 0.1257, 0.3759], ["As", 0.1048, 0.8723, 0.392], ["As", 0.3801, 0.6375, 0.3798], ["As", 0.6135, 0.3594, 0.3822], ["As", 0.8799, 0.1419, 0.3903], ["As", 0.6292, 0.891, 0.3798], ["As", 0.8858, 0.6372, 0.3815], ["Ga", 0.998, 0.2524, 0.3407], ["In", 0.237, 0.9816, 0.3425], ["Ga", 0.007, 0.7586, 0.3415], ["In", 0.2538, 0.5036, 0.3383], ["Ga", 0.4973, 0.2475, 0.3377], ["In", 0.7666, 0.0113, 0.3404], ["Ga", 0.5079, 0.7605, 0.3396], ["In", 0.7527, 0.5, 0.3414], ["As", 0.1151, 0.125, 0.2981], ["As", 0.385, 0.375, 0.2981], ["As", 0.1151, 0.625, 0.2981], ["As", 0.385, 0.875, 0.2981], ["As", 0.6151, 0.125, 0.2981], ["As", 0.885, 0.375, 0.2981], ["As", 0.6151, 0.625, 0.2981], ["As", 0.885, 0.875, 0.2981], ["Ga", 0.0, 0.0, 0.2555], ["In", 0.25, 0.25, 0.2555], ["Ga", 0.0, 0.5, 0.2555], ["In", 0.25, 0.75, 0.2555], ["Ga", 0.5, 0.0, 0.2555], ["In", 0.75, 0.25, 0.2555], ["Ga", 0.5, 0.5, 0.2555], ["In", 0.75, 0.75, 0.2555], ["As", 0.1151, 0.375, 0.213], ["As", 0.385, 0.125, 0.213], ["As", 0.1151, 0.875, 0.213], ["As", 0.385, 0.625, 0.213], ["As", 0.6151, 0.375, 0.213], ["As", 0.885, 0.125, 0.213], ["As", 0.6151, 0.875, 0.213], ["As", 0.885, 0.625, 0.213], ["Ga", 0.0, 0.25, 0.1704], ["In", 0.25, 0.0, 0.1704], ["Ga", 0.0, 0.75, 0.1704], ["In", 0.25, 0.5, 0.1704], ["Ga", 0.5, 0.25, 0.1704], ["In", 0.75, 0.0, 0.1704], ["Ga", 0.5, 0.75, 0.1704], ["In", 0.75, 0.5, 0.1704], ["As", 0.1151, 0.125, 0.1278], ["As", 0.385, 0.375, 0.1278], ["As", 0.1151, 0.625, 0.1278], ["As", 0.385, 0.875, 0.1278], ["As", 0.6151, 0.125, 0.1278], ["As", 0.885, 0.375, 0.1278], ["As", 0.6151, 0.625, 0.1278], ["As", 0.885, 0.875, 0.1278], ["Ga", 0.9907, 0.012, 0.0869], ["In", 0.2453, 0.2563, 0.082], ["Ga", 0.0014, 0.5015, 0.0885], ["In", 0.2637, 0.7399, 0.0834], ["Ga", 0.498, 0.0063, 0.0848], ["In", 0.7406, 0.255, 0.0818], ["Ga", 0.4959, 0.4959, 0.082], ["In", 0.7456, 0.7558, 0.0868], ["As", 0.1068, 0.3955, 0.0413], ["As", 0.3842, 0.1273, 0.0387], ["As", 0.118, 0.8868, 0.05], ["As", 0.3886, 0.6126, 0.034], ["As", 0.6159, 0.3877, 0.0342], ["As", 0.8854, 0.1371, 0.0392], ["As", 0.6109, 0.8769, 0.0438], ["As", 0.8857, 0.6265, 0.0487], ["Ga", 0.9491, 0.3197, 0.9989], ["In", 0.2405, 0.9938, 0.0008], ["Ga", 0.0304, 0.7335, 0.0167], ["In", 0.2032, 0.5339, 0.9883], ["Ga", 0.481, 0.2707, 0.9958], ["In", 0.7743, 0.9731, 0.0064], ["Ga", 0.5477, 0.7207, 0.9982], ["In", 0.7827, 0.5191, 0.9915], ["N", 0.3817, 0.9218, 0.8641], ["N", 0.1107, 0.2557, 0.8857], ["O", 0.6663, 0.6721, 0.7477], ["O", 0.614, 0.396, 0.7123], ["Si", 0.8175, 0.4607, 0.475], ["B", 0.1913, 0.3381, 0.618], ["O", 0.513, 0.8649, 0.6365], ["B", 0.4461, 0.6579, 0.6931], ["Si", 0.5936, 0.5842, 0.4771], ["Si", 0.4354, 0.3861, 0.4918], ["B", 0.9658, 0.3516, 0.6835], ["B", 0.2184, 0.1994, 0.8822], ["B", 0.5882, 0.6739, 0.7196], ["Si", 0.8892, 0.9833, 0.8375], ["B", 0.7765, 0.2649, 0.6636], ["O", 0.7249, 0.3736, 0.8079], ["B", 0.3769, 0.6177, 0.9142], ["Si", 0.0264, 0.8019, 0.6746], ["N", 0.5722, 0.4351, 0.6434], ["N", 0.8654, 0.7717, 0.7704], ["N", 0.108, 0.6864, 0.9726], ["O", 0.1646, 0.9598, 0.7207], ["Si", 0.2447, 0.6927, 0.6551], ["B", 0.885, 0.263, 0.4827], ["N", 0.0789, 0.1411, 0.767], ["Si", 0.6015, 0.0184, 0.5018], ["Si", 0.1965, 0.0507, 0.754], ["N", 0.2337, 0.2986, 0.6542], ["O", 0.8231, 0.5071, 0.8806], ["B", 0.7141, 0.092, 0.8103], ["B", 0.8758, 0.7734, 0.8115], ["N", 0.847, 0.5262, 0.5174], ["N", 0.8899, 0.6575, 0.9406], ["N", 0.5912, 0.8663, 0.5725], ["B", 0.0038, 0.961, 0.5671], ["Si", 0.0201, 0.5636, 0.6409], ["N", 0.5761, 0.2431, 0.5843], ["B", 0.3642, 0.2319, 0.7442], ["N", 0.0098, 0.38, 0.5433], ["Si", 0.6397, 0.5465, 0.6197], ["N", 0.5894, 0.6103, 0.8537], ["N", 0.8281, 0.8873, 0.9578], ["B", 0.7943, 0.9118, 0.4796], ["N", 0.9517, 0.6885, 0.6495], ["O", 0.6483, 0.8454, 0.8397], ["N", 0.1001, 0.0215, 0.5851], ["N", 0.0386, 0.6645, 0.8865], ["N", 0.5076, 0.7606, 0.7055], ["Si", 0.2634, 0.0322, 0.9246], ["O", 0.2022, 0.7486, 0.5352], ["N", 0.4072, 0.0781, 0.9166], ["N", 0.965, 0.5066, 0.5935], ["B", 0.866, 0.9663, 0.6845], ["Si", 0.8366, 0.4678, 0.622], ["N", 0.723, 0.4804, 0.5845], ["O", 0.1312, 0.3626, 0.7774], ["O", 0.8838, 0.2603, 0.876], ["B", 0.4585, 0.9927, 0.8905], ["B", 0.3145, 0.7487, 0.5214], ["N", 0.8566, 0.9368, 0.7228], ["Si", 0.0254, 0.7256, 0.9343], ["Si", 0.0969, 0.3535, 0.9246], ["N", 0.3207, 0.1109, 0.741], ["O", 0.5747, 0.9798, 0.894], ["Si", 0.7704, 0.7481, 0.945], ["B", 0.8257, 0.689, 0.644], ["B", 0.1889, 0.3122, 0.6936], ["N", 0.403, 0.5133, 0.903], ["Si", 0.325, 0.7836, 0.8681], ["B", 0.8273, 0.2648, 0.7312], ["B", 0.0822, 0.0866, 0.8058], ["O", 0.9298, 0.4592, 0.4496], ["B", 0.896, 0.7657, 0.5613], ["Si", 0.686, 0.9061, 0.8803], ["Si", 0.9315, 0.574, 0.9018], ["O", 0.7756, 0.3265, 0.6282], ["B", 0.558, 0.9273, 0.6077], ["B", 0.1399, 0.5059, 0.4834], ["O", 0.8258, 0.5281, 0.7668], ["N", 0.7645, 0.5819, 0.6443], ["O", 0.3564, 0.4327, 0.5263], ["N", 0.0671, 0.3163, 0.7038], ["Si", 0.0452, 0.2772, 0.7532], ["O", 0.4248, 0.8868, 0.4327], ["N", 0.9022, 0.3075, 0.7606], ["B", 0.5056, 0.2462, 0.5466], ["N", 0.1711, 0.8058, 0.6695], ["N", 0.9893, 0.2198, 0.4826], ["N", 0.5392, 0.5786, 0.6966], ["N", 0.5772, 0.7134, 0.457], ["Si", 0.2426, 0.9698, 0.8469], ["B", 0.3601, 0.817, 0.9471], ["Si", 0.4804, 0.888, 0.6831], ["N", 0.9752, 0.0896, 0.9238], ["N", 0.5541, 0.0117, 0.6936], ["N", 0.9465, 0.4479, 0.6596], ["O", 0.994, 0.7796, 0.7193], ["N", 0.5662, 0.6572, 0.6019], ["Si", 0.7419, 0.5732, 0.5466], ["B", 0.5701, 0.4669, 0.6856], ["N", 0.5926, 0.0436, 0.6132], ["N", 0.7921, 0.0173, 0.8042], ["O", 0.5893, 0.0861, 0.543], ["N", 0.2135, 0.0735, 0.8793], ["O", 0.1506, 0.561, 0.4474], ["N", 0.6864, 0.6731, 0.9769], ["N", 0.4317, 0.4548, 0.8255], ["N", 0.7952, 0.6845, 0.8248], ["N", 0.3399, 0.2952, 0.7835], ["Si", 0.6726, 0.7599, 0.5919], ["B", 0.9067, 0.8375, 0.7378], ["N", 0.2184, 0.421, 0.9396], ["O", 0.3292, 0.7208, 0.6189], ["Si", 0.0829, 0.2938, 0.5131], ["O", 0.447, 0.8092, 0.9717], ["O", 0.3657, 0.6728, 0.8436], ["Si", 0.9766, 0.5411, 0.5404], ["Si", 0.6039, 0.2584, 0.7157], ["N", 0.2648, 0.3589, 0.5833], ["B", 0.5052, 0.8406, 0.5426], ["N", 0.1852, 0.016, 0.8039], ["N", 0.0157, 0.8589, 0.9138], ["B", 0.0642, 0.1462, 0.949], ["Si", 0.2714, 0.219, 0.5673], ["N", 0.9546, 0.9175, 0.6586], ["N", 0.998, 0.4444, 0.9066], ["O", 0.8437, 0.8237, 0.4665], ["B", 0.3306, 0.4469, 0.5651], ["B", 0.4849, 0.2146, 0.477], ["Si", 0.6811, 0.7125, 0.8552], ["N", 0.2561, 0.1414, 0.6076], ["B", 0.4023, 0.2005, 0.917], ["O", 0.7202, 0.2267, 0.7394], ["N", 0.8611, 0.2776, 0.6909], ["Si", 0.9091, 0.9569, 0.9216], ["N", 0.7121, 0.7744, 0.901], ["N", 0.8174, 0.9782, 0.8821], ["N", 0.6363, 0.175, 0.8179], ["Si", 0.991, 0.1668, 0.8805], ["N", 0.1901, 0.8327, 0.8563], ["N", 0.4133, 0.7592, 0.5489], ["N", 0.7852, 0.3145, 0.4786], ["O", 0.386, 0.1518, 0.6624], ["N", 0.4854, 0.4956, 0.4651], ["Si", 0.4146, 0.0803, 0.7035], ["B", 0.0978, 0.0823, 0.5485], ["B", 0.3922, 0.3709, 0.8067], ["Si", 0.647, 0.0608, 0.6602], ["O", 0.3728, 0.5415, 0.5824], ["O", 0.3362, 0.6363, 0.6854], ["N", 0.3498, 0.729, 0.9154], ["N", 0.5165, 0.8978, 0.5054], ["O", 0.9373, 0.4187, 0.8263], ["B", 0.238, 0.3363, 0.7638], ["N", 0.7622, 0.7898, 0.6308], ["N", 0.7833, 0.0143, 0.6544], ["B", 0.2221, 0.9306, 0.6842], ["N", 0.2796, 0.9061, 0.9473], ["Si", 0.0499, 0.8015, 0.8678], ["Si", 0.4215, 0.6701, 0.5889], ["N", 0.3516, 0.9433, 0.6886], ["N", 0.7364, 0.0032, 0.4877], ["B", 0.1766, 0.049, 0.6175], ["Si", 0.8511, 0.9073, 0.6252], ["N", 0.9114, 0.8846, 0.5782], ["N", 0.9894, 0.6975, 0.5469], ["N", 0.9517, 0.8478, 0.8335], ["N", 0.6568, 0.2169, 0.6655], ["Si", 0.8519, 0.4127, 0.7903], ["Si", 0.622, 0.3097, 0.6245], ["B", 0.6784, 0.2762, 0.8136], ["Si", 0.4606, 0.5679, 0.8513], ["N", 0.5467, 0.111, 0.4636], ["Si", 0.9063, 0.3952, 0.8719], ["N", 0.1587, 0.185, 0.5358], ["N", 0.2665, 0.311, 0.7249], ["N", 0.1762, 0.1029, 0.956], ["Si", 0.4689, 0.8082, 0.4684], ["N", 0.3416, 0.746, 0.4817], ["Si", 0.3439, 0.383, 0.9196], ["O", 0.0133, 0.0164, 0.5301], ["O", 0.7113, 0.5319, 0.4555], ["O", 0.0767, 0.3346, 0.6106], ["N", 0.4397, 0.2898, 0.9443], ["O", 0.1785, 0.01, 0.6535], ["Si", 0.7784, 0.6572, 0.7757], ["B", 0.1051, 0.6853, 0.5322], ["N", 0.9982, 0.0857, 0.8387], ["B", 0.2981, 0.1956, 0.644], ["N", 0.5361, 0.2883, 0.5086], ["N", 0.1059, 0.5687, 0.5167], ["B", 0.5924, 0.1189, 0.5814], ["O", 0.1511, 0.3859, 0.4843], ["O", 0.6213, 0.5774, 0.5229], ["N", 0.391, 0.2775, 0.4613], ["N", 0.0368, 0.2654, 0.9586], ["N", 0.3235, 0.2609, 0.8907], ["B", 0.0214, 0.3948, 0.5828], ["N", 0.4791, 0.2115, 0.7258], ["O", 0.1558, 0.5851, 0.6432], ["N", 0.7795, 0.7104, 0.5607], ["O", 0.3964, 0.2017, 0.5488]]}, "structure_after_r2scan": {"lattice_angstrom": [[11.782, 0.0, 0.0], [0.0, 11.782, 0.0], [0.0, 0.0, 34.577]], "sites_fractional": [["Ga", 0.0425, 0.1352, 0.4366], ["In", 0.2436, 0.2318, 0.4262], ["Ga", 0.019, 0.511, 0.4155], ["In", 0.2371, 0.7245, 0.4325], ["Ga", 0.4826, 0.013, 0.4177], ["In", 0.6941, 0.1896, 0.442], ["Ga", 0.4808, 0.4808, 0.4123], ["In", 0.7258, 0.7459, 0.4252], ["As", 0.1242, 0.3705, 0.3797], ["As", 0.3681, 0.1244, 0.3754], ["As", 0.1017, 0.8659, 0.3926], ["As", 0.3817, 0.6332, 0.3809], ["As", 0.6129, 0.3458, 0.3855], ["As", 0.8769, 0.1451, 0.3906], ["As", 0.6232, 0.8925, 0.3803], ["As", 0.8802, 0.6358, 0.3827], ["Ga", 0.9965, 0.2518, 0.3409], ["In", 0.2328, 0.9772, 0.3431], ["Ga", 0.0042, 0.7556, 0.3421], ["In", 0.2534, 0.5034, 0.3389], ["Ga", 0.4955, 0.2453, 0.3385], ["In", 0.7663, 0.0105, 0.3414], ["Ga", 0.5059, 0.7585, 0.3404], ["In", 0.7472, 0.4928, 0.3437], ["As", 0.1151, 0.125, 0.2981], ["As", 0.385, 0.375, 0.2981], ["As", 0.1151, 0.625, 0.2981], ["As", 0.385, 0.875, 0.2981], ["As", 0.6151, 0.125, 0.2981], ["As", 0.885, 0.375, 0.2981], ["As", 0.6151, 0.625, 0.2981], ["As", 0.885, 0.875, 0.2981], ["Ga", 0.0, 0.0, 0.2555], ["In", 0.25, 0.25, 0.2555], ["Ga", 0.0, 0.5, 0.2555], ["In", 0.25, 0.75, 0.2555], ["Ga", 0.5, 0.0, 0.2555], ["In", 0.75, 0.25, 0.2555], ["Ga", 0.5, 0.5, 0.2555], ["In", 0.75, 0.75, 0.2555], ["As", 0.1151, 0.375, 0.213], ["As", 0.385, 0.125, 0.213], ["As", 0.1151, 0.875, 0.213], ["As", 0.385, 0.625, 0.213], ["As", 0.6151, 0.375, 0.213], ["As", 0.885, 0.125, 0.213], ["As", 0.6151, 0.875, 0.213], ["As", 0.885, 0.625, 0.213], ["Ga", 0.0, 0.25, 0.1704], ["In", 0.25, 0.0, 0.1704], ["Ga", 0.0, 0.75, 0.1704], ["In", 0.25, 0.5, 0.1704], ["Ga", 0.5, 0.25, 0.1704], ["In", 0.75, 0.0, 0.1704], ["Ga", 0.5, 0.75, 0.1704], ["In", 0.75, 0.5, 0.1704], ["As", 0.1151, 0.125, 0.1278], ["As", 0.385, 0.375, 0.1278], ["As", 0.1151, 0.625, 0.1278], ["As", 0.385, 0.875, 0.1278], ["As", 0.6151, 0.125, 0.1278], ["As", 0.885, 0.375, 0.1278], ["As", 0.6151, 0.625, 0.1278], ["As", 0.885, 0.875, 0.1278], ["Ga", 0.9938, 0.0062, 0.0885], ["In", 0.249, 0.2538, 0.0831], ["Ga", 0.9988, 0.5012, 0.0891], ["In", 0.263, 0.7385, 0.0842], ["Ga", 0.4935, 0.0098, 0.086], ["In", 0.7399, 0.2583, 0.0827], ["Ga", 0.4956, 0.4972, 0.0815], ["In", 0.7418, 0.7583, 0.0872], ["As", 0.1151, 0.4007, 0.0432], ["As", 0.3809, 0.1253, 0.038], ["As", 0.1178, 0.8843, 0.0506], ["As", 0.3766, 0.6071, 0.0346], ["As", 0.617, 0.3856, 0.0313], ["As", 0.8798, 0.1253, 0.0428], ["As", 0.6022, 0.8803, 0.0458], ["As", 0.8798, 0.6238, 0.0489], ["Ga", 0.9896, 0.2739, 0.0106], ["In", 0.2318, 0.9959, 0.0001], ["Ga", 0.02, 0.7389, 0.0173], ["In", 0.1857, 0.5384, 0.9848], ["Ga", 0.4715, 0.2684, 0.9943], ["In", 0.7587, 0.974, 0.0054], ["Ga", 0.5189, 0.7351, 0.0014], ["In", 0.7475, 0.5533, 0.9936], ["N", 0.3575, 0.9167, 0.8662], ["N", 0.0854, 0.2527, 0.8864], ["O", 0.6516, 0.665, 0.7482], ["O", 0.5997, 0.3847, 0.7136], ["Si", 0.8113, 0.451, 0.4755], ["B", 0.1843, 0.3307, 0.6185], ["O", 0.4984, 0.8587, 0.636], ["B", 0.4357, 0.6463, 0.692], ["Si", 0.5894, 0.5771, 0.4775], ["Si", 0.4272, 0.3835, 0.4927], ["B", 0.9559, 0.3415, 0.6834], ["B", 0.1938, 0.1971, 0.882], ["B", 0.5751, 0.6637, 0.7195], ["Si", 0.8684, 0.9783, 0.8354], ["B", 0.7671, 0.2544, 0.6641], ["O", 0.7127, 0.3586, 0.8087], ["B", 0.3594, 0.6162, 0.9171], ["Si", 0.0189, 0.7868, 0.6746], ["N", 0.5638, 0.4247, 0.6441], ["N", 0.8548, 0.7576, 0.7703], ["N", 0.0813, 0.6832, 0.9722], ["O", 0.1529, 0.9479, 0.7212], ["Si", 0.2362, 0.6805, 0.6544], ["B", 0.8803, 0.2545, 0.4839], ["N", 0.0645, 0.1317, 0.7664], ["Si", 0.5881, 0.0156, 0.5013], ["Si", 0.1809, 0.0393, 0.7546], ["N", 0.2274, 0.2908, 0.6548], ["O", 0.7966, 0.5003, 0.8805], ["B", 0.696, 0.0772, 0.8066], ["B", 0.8551, 0.7672, 0.8115], ["N", 0.8416, 0.5185, 0.5176], ["N", 0.8567, 0.6523, 0.9423], ["N", 0.5872, 0.8572, 0.5732], ["B", 0.9956, 0.9526, 0.5686], ["Si", 0.0106, 0.5525, 0.6404], ["N", 0.5662, 0.2329, 0.5848], ["B", 0.3543, 0.2201, 0.7457], ["N", 0.0038, 0.3706, 0.5438], ["Si", 0.6308, 0.5361, 0.6202], ["N", 0.563, 0.6107, 0.8552], ["N", 0.8041, 0.8902, 0.9565], ["B", 0.7853, 0.931, 0.4752], ["N", 0.9429, 0.6772, 0.6501], ["O", 0.6195, 0.8454, 0.8386], ["N", 0.092, 0.0125, 0.5864], ["N", 0.0073, 0.6586, 0.8878], ["N", 0.4958, 0.7502, 0.705], ["Si", 0.2381, 0.0288, 0.9237], ["O", 0.1983, 0.7395, 0.5367], ["N", 0.3831, 0.0743, 0.9179], ["N", 0.9564, 0.4973, 0.5936], ["B", 0.8589, 0.956, 0.6862], ["Si", 0.8276, 0.4574, 0.6221], ["N", 0.7147, 0.4694, 0.585], ["O", 0.1202, 0.3505, 0.778], ["O", 0.8579, 0.2558, 0.8758], ["B", 0.435, 0.9903, 0.8912], ["B", 0.3098, 0.7407, 0.5224], ["N", 0.8648, 0.9285, 0.7254], ["Si", 0.9956, 0.7216, 0.9345], ["Si", 0.0716, 0.35, 0.925], ["N", 0.3085, 0.0991, 0.7427], ["O", 0.5517, 0.98, 0.8941], ["Si", 0.7426, 0.7556, 0.9433], ["B", 0.8167, 0.6777, 0.6447], ["B", 0.1802, 0.3007, 0.6936], ["N", 0.3843, 0.5111, 0.9065], ["Si", 0.3018, 0.7788, 0.8707], ["B", 0.8169, 0.2557, 0.7315], ["B", 0.0632, 0.0784, 0.8049], ["O", 0.9229, 0.4479, 0.4496], ["B", 0.8902, 0.7552, 0.5625], ["Si", 0.6616, 0.9081, 0.8782], ["Si", 0.9013, 0.5678, 0.9028], ["O", 0.7666, 0.3146, 0.6286], ["B", 0.551, 0.9184, 0.6078], ["B", 0.1351, 0.498, 0.4845], ["O", 0.8091, 0.5186, 0.7687], ["N", 0.7555, 0.5713, 0.645], ["O", 0.3488, 0.4287, 0.5274], ["N", 0.0581, 0.3075, 0.7039], ["Si", 0.0337, 0.2686, 0.7525], ["O", 0.4193, 0.8788, 0.4329], ["N", 0.8911, 0.2999, 0.7611], ["B", 0.4958, 0.2389, 0.5472], ["N", 0.1628, 0.7933, 0.6702], ["N", 0.9845, 0.2107, 0.4832], ["N", 0.5282, 0.5674, 0.6969], ["N", 0.5739, 0.7065, 0.4571], ["Si", 0.2198, 0.9634, 0.8477], ["B", 0.3318, 0.8162, 0.9496], ["Si", 0.471, 0.8767, 0.6828], ["N", 0.9533, 0.0869, 0.9222], ["N", 0.5432, 0.0006, 0.6939], ["N", 0.9375, 0.4374, 0.6596], ["O", 0.9872, 0.7641, 0.7197], ["N", 0.5586, 0.6487, 0.6032], ["Si", 0.7361, 0.5635, 0.5471], ["B", 0.559, 0.4557, 0.686], ["N", 0.5884, 0.0342, 0.6138], ["N", 0.7739, 0.0014, 0.8003], ["O", 0.5861, 0.0752, 0.5436], ["N", 0.1897, 0.0712, 0.8788], ["O", 0.1457, 0.5545, 0.4486], ["N", 0.654, 0.6949, 0.9772], ["N", 0.4054, 0.4452, 0.8306], ["N", 0.769, 0.684, 0.8246], ["N", 0.3287, 0.2851, 0.7852], ["Si", 0.6667, 0.7499, 0.5928], ["B", 0.903, 0.8207, 0.7389], ["N", 0.1943, 0.4167, 0.9401], ["O", 0.3205, 0.7127, 0.6189], ["Si", 0.0771, 0.2848, 0.5136], ["O", 0.4045, 0.8154, 0.9798], ["O", 0.339, 0.6659, 0.8469], ["Si", 0.9714, 0.5324, 0.5408], ["Si", 0.5935, 0.2476, 0.7161], ["N", 0.2591, 0.3495, 0.5843], ["B", 0.5027, 0.8307, 0.5427], ["N", 0.1652, 0.0046, 0.8041], ["N", 0.9878, 0.8538, 0.914], ["B", 0.0414, 0.14, 0.9475], ["Si", 0.2638, 0.2091, 0.5681], ["N", 0.9458, 0.905, 0.6607], ["N", 0.9682, 0.4389, 0.9094], ["O", 0.8333, 0.8402, 0.4647], ["B", 0.324, 0.4388, 0.5664], ["B", 0.4694, 0.2108, 0.4775], ["Si", 0.654, 0.7133, 0.854], ["N", 0.2498, 0.1315, 0.6088], ["B", 0.3774, 0.1966, 0.9177], ["O", 0.7098, 0.2162, 0.74], ["N", 0.8517, 0.2675, 0.6914], ["Si", 0.8853, 0.9565, 0.9194], ["N", 0.688, 0.7766, 0.8993], ["N", 0.7939, 0.9783, 0.88], ["N", 0.6214, 0.16, 0.8168], ["Si", 0.9665, 0.1639, 0.8787], ["N", 0.1666, 0.8269, 0.8594], ["N", 0.41, 0.7505, 0.5494], ["N", 0.7798, 0.3054, 0.4812], ["O", 0.3754, 0.1412, 0.6646], ["N", 0.4782, 0.4921, 0.4661], ["Si", 0.4053, 0.0696, 0.7048], ["B", 0.0886, 0.0735, 0.5495], ["B", 0.3737, 0.3622, 0.8095], ["Si", 0.6376, 0.0509, 0.6609], ["O", 0.3668, 0.5319, 0.5846], ["O", 0.3258, 0.6236, 0.685], ["N", 0.3322, 0.7277, 0.9188], ["N", 0.515, 0.8887, 0.5056], ["O", 0.9217, 0.414, 0.8275], ["B", 0.2265, 0.3223, 0.7648], ["N", 0.7532, 0.7803, 0.6326], ["N", 0.7749, 0.0024, 0.6577], ["B", 0.2111, 0.9187, 0.6844], ["N", 0.2515, 0.9039, 0.9471], ["Si", 0.0252, 0.7949, 0.8682], ["Si", 0.415, 0.6615, 0.5895], ["N", 0.3409, 0.9312, 0.6908], ["N", 0.7226, 0.0223, 0.4821], ["B", 0.1708, 0.0389, 0.6181], ["Si", 0.843, 0.8957, 0.6266], ["N", 0.9046, 0.8745, 0.5803], ["N", 0.9844, 0.6884, 0.5484], ["N", 0.9301, 0.8419, 0.8337], ["N", 0.6471, 0.2069, 0.6664], ["Si", 0.8384, 0.4021, 0.7908], ["Si", 0.6134, 0.3009, 0.6245], ["B", 0.6669, 0.2601, 0.8126], ["Si", 0.4361, 0.563, 0.8533], ["N", 0.5238, 0.1041, 0.4651], ["Si", 0.8828, 0.3903, 0.8721], ["N", 0.1509, 0.1752, 0.5369], ["N", 0.2561, 0.2932, 0.726], ["N", 0.1527, 0.0994, 0.9562], ["Si", 0.4642, 0.8004, 0.4686], ["N", 0.3372, 0.7392, 0.4827], ["Si", 0.3212, 0.3804, 0.9197], ["O", 0.002, 0.0086, 0.5316], ["O", 0.7048, 0.521, 0.4562], ["O", 0.0703, 0.3268, 0.6111], ["N", 0.416, 0.2869, 0.945], ["O", 0.1727, 0.998, 0.6542], ["Si", 0.7616, 0.6478, 0.7759], ["B", 0.1005, 0.6765, 0.5332], ["N", 0.9764, 0.082, 0.8372], ["B", 0.2905, 0.1868, 0.6449], ["N", 0.5245, 0.2817, 0.5094], ["N", 0.1017, 0.5601, 0.5179], ["B", 0.5861, 0.1095, 0.5817], ["O", 0.1446, 0.3779, 0.4849], ["O", 0.6158, 0.5711, 0.5235], ["N", 0.3786, 0.2778, 0.462], ["N", 0.0149, 0.2594, 0.9599], ["N", 0.2984, 0.2579, 0.8918], ["B", 0.0139, 0.3853, 0.5833], ["N", 0.4707, 0.1955, 0.7285], ["O", 0.1463, 0.5746, 0.6429], ["N", 0.7744, 0.6992, 0.5625], ["O", 0.3888, 0.1904, 0.5496]]}, "definitions": "The barrier for holes is the channel's valence edge less the insulator's, and that for electrons is the insulator's conduction edge less the channel's. By our own rule, the glass's valence edge passes over one filled level for every 20 anions, which in oxides usually puts it 0.2 to 0.7 eV under the highest, and with nitrogen can put it further. Its conduction edge passes over up to as many empty levels that are spread over fewer than ten atoms.", "notes_on_the_results": {"why_null": "Most of this design's stacks have no gap, so charge can cross their interfaces and pin the line-up. The mean barriers are left null, as are those of each stack with no gap."}, "run_times": ["r²SCAN and HSE06 on the channel's crystal in our DFT code (8 atoms): 279 s on 16 vCPUs (AMD EPYC).", "melt, quench and vibrations of the glass with PET-MAD, 6 runs (138 atoms): 3,521 to 3,657 s each on 4 vCPUs (AMD EPYC).", "r²SCAN relaxation of the glass in our DFT code, with no result, 2 runs: 239 to 408 s each on 16 vCPUs (AMD EPYC, Intel Xeon).", "r²SCAN relaxation of the glass in our DFT code, 4 runs (138 atoms): 131 to 384 s each on 16 vCPUs (AMD EPYC, Intel Xeon).", "levels of the glass in our DFT code, once with HSE06 and twice with dielectric-dependent PBE0, 4 runs (138 atoms): 196 to 480 s each on 16 vCPUs (AMD EPYC, Intel Xeon).", "melt and quench of the insulator on the channel with PET-MAD, 10 runs (290 atoms): 763 to 4,277 s each on 16 vCPUs (AMD EPYC, Intel Xeon).", "r²SCAN relaxation of the stack in our DFT code, 10 runs (290 atoms): 291 to 980 s each on 16 vCPUs (AMD EPYC, Intel Xeon)."]}